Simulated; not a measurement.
{"formula": "MgTa2Ir3Sb3", "space_group": "Cc", "property": "point defect", "of": {"defect": "interstitial H"}, "method": {"name": "HSE06 supercell at one k-point, with the atoms held where r²SCAN left them after a search in PBEsol, and corrected for its size", "program": "VASP 6.6.1, with our DFT code for the band gap and the permittivities, and pydefect 0.10.1 for the correction", "known_error": "Hydrogen's levels were 0.09 eV from measured ones on average in eight semiconductors."}, "notes": ["Charges from +1 to −1 were calculated, in a supercell of 54 atoms whose images lie 9.8 Å apart. There, at one mean-value k-point, away from Γ, VASP relaxed 14 defect structures with PBEsol, and then, with r²SCAN, the best at each charge that the defect held. A relaxation stops, often at its first step in the second functional, once it is predicted to gain under 4 meV more in the first or 8 meV in the second, and that gain is counted. One that runs out of steps may have up to 50 meV left. The size correction (after Kumagai and Oba) uses a static permittivity of 22 to 23 by axis.", "Only its likeliest places were calculated, so a lower one may have been missed. Only the nearest neighbours are listed, so longer bonds may be left out."], "caution": "The crystal's structure or ground state is in some doubt; see the notes after the results.", "values": {"host_band_gap_eV": 1.52, "stable_charges": [1, -1], "transition_levels": [{"charges": "+1/-1", "above_valence_band_eV": 1.03, "below_conduction_band_eV": 0.49}]}, "structure": {"cell": {"a": 7.608, "b": 13.17, "c": 7.614, "beta": 109.51}, "sites": [["Mg", "4a", 0, 0.0856, 0], ["Ta", "4a", 0.0027, 0.2517, 0.5052], ["Ta", "4a", 0.0048, 0.4168, 0.0051], ["Ir", "4a", 0.3644, 0.4065, 0.1145], ["Ir", "4a", 0.3721, 0.2402, 0.6373], ["Ir", "4a", 0.3969, 0.0833, 0.1368], ["Sb", "4a", 0.2417, 0.0774, 0.7565], ["Sb", "4a", 0.2508, 0.2468, 0.2578], ["Sb", "4a", 0.2662, 0.4198, 0.7488]], "relaxed_in": "r²SCAN", "starting_structure": "a calculated one from the Open Quantum Materials Database"}, "ground_state": {"method": "r²SCAN", "program": "our DFT code", "energy_above_hull_meV_per_atom": 0, "magnetic_order": "none"}, "notes_on_the_results": {"notes": ["VASP then ran HSE06 on three of the defect's structures and on the perfect cell, with the atoms held. Those are the states that were stable in r²SCAN or might become so, and the hybrid hasn't tested any other charge. The valence-band top is the perfect cell's highest level, moved by r²SCAN's step from its k-point to the true top, and the gap of 1.5 eV is HSE06's by our DFT code. These values leave out spin–orbit coupling, which narrows the ground state's gap by 0.10 eV.", "As the Fermi level rises through the gap, the defect's charge goes from +1 to −1. (+1/−1) lies 1.03 eV above the valence-band top and 0.49 eV below the conduction-band bottom. It takes more than one electron at once (negative U), and there the charge 0 lies 0.47 eV higher by a hydrogen-like estimate.", "Counting from the valence-band top, the study from r²SCAN's energies, in the same gap, has (+1/−1) at 1.09 eV.", "At a charge of +1, it has 1 Ir at 1.62 Å. At a charge of −1, it has 1 Ta at 1.82 Å.", "The remaining notes are on the crystal's structure and ground state.", "Without spin–orbit coupling, a narrow gap in r²SCAN of a compound of Sb, Te, Hg or Tl can be too wide as well as too narrow."]}, "run_times": {"this_property": ["Our DFT code, r²SCAN single point (18 atoms, 3×3×3 k-mesh): 22 s on 4 vCPUs (Intel Xeon).", "Our DFT code, HSE06 single point with band energies (18 atoms, 36 k-points, bands at 2 k-points): 4.2 min on 16 vCPUs (Intel Xeon).", "Our DFT code, r²SCAN single point with band energies (18 atoms, 63 k-points, bands at 4 k-points): 38 s on 4 vCPUs (Intel Xeon).", "Our DFT code, r²SCAN DFPT Γ-point phonons, permittivity and Born charges with their ground state (18 atoms, 4×4×4 k-mesh, further k-points of its own for the field's response): 5.5 min on 16 vCPUs (Intel Xeon).", "pydefect, finite-size charge corrections, 16 runs: 1 to 3 s each on 4 vCPUs (AMD EPYC), summing to 31 s.", "Its runs, timed or not, include those on the perfect crystal, and the semilocal search for the defect's structures."]}}